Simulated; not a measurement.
{"formula": "Mg3In2", "space_group": "R-3m", "property": "optical response and colour of a metal", "method": {"name": "r²SCAN", "program": "dft", "known_error": "In our tests on 21 metals, its reflectance near 633 nm missed the measured one by 4 percentage points in the median, but by 19 to 28 in copper, TiN and AuAl₂, and in an earlier test by 38 in VN."}, "notes": ["The spectrum is that of independent particles, without local fields or spin–orbit coupling. The free electrons' damping isn't calculated, but taken as 0.1 eV. The transitions between bands are smeared by 0.1 eV, and their lifetimes, which would smooth peaks and dips, are left out.", "A reflectance is a flat surface's at normal incidence, and the colour is that of its mirror reflection in daylight. They and ε are means over polarisations. The film is free-standing and has that mean ε, and the sunlight is AM1.5G. The sphere is far smaller than the wavelength, and a value for a range is a mean over photon energy.", "The lowest plasmon is taken as the first energy at which ε₁ rises through zero with an ε₂ under 2, or under 5 if that zero is sharp. The strongest peak of energy loss can lie far higher. Over 8 eV ε₁ often grazes zero, so the plasmon can be many eV wide, and another zero could have counted. Its energy hasn't been tested against measurement."], "structure": {"cell": {"a": 3.314, "c": 36.687}, "sites": [["Mg", "3a", 0, 0, 0], ["Mg", "6c", 0, 0, 0.2009], ["In", "6c", 0, 0, 0.3992]], "relaxed_in": "r²SCAN", "starting_structure": "a calculated one from the Alexandria database"}, "values": {"unscreened_plasma_energy_of_free_electrons_eV": 7.95, "least_unscreened_plasma_energy_over_polarisations_eV": 7.04, "polarisation_of_plasmon_and_onset": "across c", "lowest_plasmon_eV": 11.29, "interband_onset_eV": null, "reflectance_percent": {"450 nm": 86, "550 nm": 83, "633 nm": 84, "650 nm": 84}, "permittivity_at_633_nm": {"ε1": -29, "ε2": 18}, "interband_ε2": {"0.5 eV": 80, "0.75 eV": 32, "1 eV": 36, "1.25 eV": 45, "1.5 eV": 33, "2 eV": 17, "3 eV": 5.0, "5 eV": 1.1}, "plasmonic_quality_−ε1/ε2_at_633_nm": 1.6, "colour_CIELAB": {"L*": 93, "a*": 0, "b*": -2, "C*": 2}, "sunlight_absorbed_by_an_opaque_piece_percent": 15, "daylight_through_a_10_nm_film_percent": 16, "width_of_hyperbolic_range_eV": 0.0, "absorption_of_a_small_sphere_in_water_um2_per_um3": {"400 to 700 nm": 6.1, "700 to 1350 nm": 1.6}, "mean_interband_ε2_from_800_to_2500_nm": 40}, "ground_state": {"method": "r²SCAN", "program": "dft", "energy_above_hull_meV_per_atom": 53, "magnetic_order": "none"}, "notes_on_the_results": {"notes": ["The free electrons' plasma energy is 7.95 eV (8.4 across c and 7.0 along c). The plasmon is given for light polarised across c, where the crystal conducts best. With the transitions between bands, the lowest plasmon lies at 11.29 eV, where that polarisation's ε₁ rises through zero and ε₂, with the free electrons' part, is 0.07.", "Up to 8 eV, the mean ε₂ of the transitions between bands has a local peak of 52 at 1.2 eV. For light polarised across c, the ε₂ of the transitions between bands is already over 1 at 0.3 eV, the lowest energy that is looked at, so no onset is given. But it falls under 1 higher up. Counting only energies below 5 eV, it stays there longest from 4.72 eV, and that stretch lasts up to 18 eV, as far as is looked. A clear window, in which it stays under 1 just above the plasmon, is looked for only where the plasmon lies under 5 eV.", "At 633 nm, depending on the polarisation, it reflects 85% across c and 81% along c, a contrast of 4 points.", "The absorption of a small sphere of it in water has no strong, clear peak between 0.5 and 5 eV, but rises to 143 μm² per μm³ by 5 eV. The sphere's plasmon needs ε₁ near −3.5 and a small ε₂.", "From 0.96 eV to 1.11 eV, ε₁ is negative for one polarisation and positive for another. But to count as hyperbolic it has to be larger in size than ε₂ in both, and no such range is 0.05 eV wide. Within that stretch it comes nearest at 1.00 eV, where ε is −81 + 40i across c and 14 + 46i along c."]}, "run_times": {"this_property": ["r²SCAN single point with independent-particle optics (5 atoms, 675 k-points, 64 bands, k·p interpolation between the k-points): 38 s on 4 vCPUs (AMD EPYC)."]}}